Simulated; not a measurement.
{"formula": "Zn2TeSe", "space_group": "P3m1", "property": "point defect", "of": {"defect": "F on Se's site"}, "method": {"name": "HSE06 supercell at one k-point, with the atoms held where r²SCAN+rVV10 left them after a search in PBEsol, and corrected for its size", "program": "VASP 6.6.1, with our DFT code for the band gap and the permittivities, and pydefect 0.10.1 for the correction"}, "notes": ["Charges from +1 to −1 were calculated, in a supercell of 48 atoms whose images lie 10.7 Å apart. There, at one mean-value k-point, away from Γ, VASP relaxed eleven defect structures with PBEsol, and then, with r²SCAN+rVV10, the best at each charge that the defect held. A relaxation stops, often at its first step in the second functional, once it is predicted to gain under 4 meV more in the first or 8 meV in the second, and that gain is counted. One that runs out of steps may have up to 50 meV left. The size correction (after Kumagai and Oba) uses a static permittivity of 9.7 to 10.1 by axis.", "Only the nearest neighbours are listed, so longer bonds may be left out.", "The remaining notes are on the crystal's structure and ground state.", "Without spin–orbit coupling, a narrow gap in r²SCAN+rVV10 of a compound of Sb, Te, Hg or Tl can be too wide as well as too narrow.", "With spin–orbit coupling a gap in r²SCAN+rVV10 is usually too narrow, so it needn't be nearer the real one than the gap without."], "caution": "The crystal's structure or ground state is in some doubt; see the notes after the results.", "values": {"host_band_gap_eV": 1.5, "stable_charges": [1, -1], "transition_levels": [{"charges": "+1/-1", "above_valence_band_eV": 1.33, "below_conduction_band_eV": 0.17}]}, "structure": {"cell": {"a": 4.139, "c": 6.809}, "sites": [["Zn", "1a", 0, 0, 0], ["Zn", "1b", "1/3", "2/3", 0.4679], ["Te", "1a", 0, 0, 0.613], ["Se", "1b", "1/3", "2/3", 0.1092]], "relaxed_in": "r²SCAN+rVV10", "starting_structure": "a calculated one from the Alexandria database"}, "ground_state": {"method": "r²SCAN+rVV10", "program": "our DFT code", "energy_above_hull_meV_per_atom": 36, "magnetic_order": "none"}, "notes_on_the_results": {"notes": ["VASP then ran HSE06 on three of the defect's structures and on the perfect cell, with the atoms held. Those are the states that were stable in r²SCAN or might become so, and the hybrid hasn't tested any other charge. The valence-band top is the perfect cell's highest level, moved by r²SCAN's step from its k-point to the true top, and the gap of 1.5 eV is HSE06's by our DFT code. These values leave out spin–orbit coupling, which narrows the ground state's gap by 0.26 eV.", "As the Fermi level rises through the gap, the defect's charge goes from +1 to −1. (+1/−1) lies 1.33 eV above the valence-band top and 0.17 eV below the conduction-band bottom. It takes more than one electron at once (negative U), and there the charge 0 lies 0.14 eV higher by a hydrogen-like estimate.", "Counting from the valence-band top, the study from r²SCAN+rVV10's energies, in the same gap, has (+1/−1) at 1.16 eV.", "At a charge of +1, it has 2 Zn at 2.00 Å, where Se had 4 Zn at 2.44 to 2.50 Å (of which 2 Zn are now 3.63 to 3.68 Å away), and lies 0.8 Å off the site. At a charge of −1, it has 3 Zn at 2.04 to 2.53 Å, where Se had 4 Zn at 2.44 to 2.50 Å (of which 1 Zn is now 3.23 Å away), and lies 1.3 Å off the site, and one Zn atom has moved 0.9 Å towards the defect's site.", "The remaining notes are on the crystal's structure and ground state.", "Another structure of this formula, one from Alexandria in space group I-42d, lies 22 meV per atom below the crystal."], "on_the_method": {"known_error": "Twenty donors' levels were 0.13 eV from measured ones on average, but the eight deeper than 0.1 eV were 0.3 off and the worst 1.2."}}, "run_times": {"this_property": ["Our DFT code, r²SCAN single point, 2 runs (4 atoms): 5 s (144 k-points) and 7 s (450 k-points) on 4 vCPUs (AMD EPYC).", "Our DFT code, r²SCAN single point with band energies, 2 runs (4 atoms, 144 k-points): 5 s (bands at 4 k-points) and 9 s (bands at 82 k-points) on 4 vCPUs (AMD EPYC).", "Our DFT code, HSE06 single point (4 atoms, 196 k-points): 19 s on 16 vCPUs (AMD EPYC).", "Our DFT code, r²SCAN single point with band energies (4 atoms, 240 k-points, bands at 4 k-points): 5 s on 4 vCPUs (AMD EPYC).", "Our DFT code, r²SCAN DFPT Γ-point phonons, permittivity and Born charges with their ground state (4 atoms, 288 k-points, 972-point k-mesh for the density and further k-points of its own for the field's response): 25 s on 16 vCPUs (AMD EPYC).", "pydefect, finite-size charge corrections, 12 runs: 2 to 3 s each on 4 vCPUs (AMD EPYC), summing to 25 s.", "Its runs, timed or not, include those on the perfect crystal, and the semilocal search for the defect's structures."]}}